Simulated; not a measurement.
{"property": "capture of carriers at a defect's level", "host": "monoclinic HfO₂", "formula": "HfO2", "space_group": "P2_1/c", "defect": "Y on a site of Hf next to Y on a site of Hf", "symbol": "Y_Hf–Y_Hf", "level": "(-1/-2)", "series": ["Capture at the levels of Y_Hf–Y_Hf in monoclinic HfO₂", "Capture at the (-1/-2) level of Y_Hf in monoclinic HfO₂, alone and with a neighbouring defect"], "method": "Every value is calculated by DFT, and not measured, in our plane-wave PAW DFT code. Each is under its method's name: the screened hybrid HSE06; DD-r²SCAN, which is r²SCAN with a share of 1/ε∞ = 0.22 of unscreened exact exchange; the middle-range hybrid HISS; or plain r²SCAN, whose gap is too narrow. The cell has 144 sites, on r²SCAN's lattice, with one mean-value k-point and smooth cutoffs centred on 510 eV (HSE06 and HISS) and 540 eV (DD-r²SCAN and r²SCAN). Each charge's start came from a search of many sites, shapes and spins in r²SCAN and HSE06, on an earlier build, or from further HSE06 relaxations that bettered it. HSE06 relaxed those starts. To find two states that a downhill path joins, one charge's structure is then given the other charge and relaxed. Each method relaxed both states at those spins, and followed each along the line through the minima, with closed shells kept unpolarised. Lower electronic states were searched for at both minima's structures, and not at the other points. The points take a looser SCF tolerance than the default, which moved a test's energy by under 0.2 meV. Where the carrier leaves its orbital on the defect, the difference of the two curves is extended as a straight line. Levels have Kumagai and Oba's correction (Phys. Rev. B 89, 195205), and count from that method's own band edges. The ions beyond the cell are added, as a second vibration that a point charge displaces, to the relaxation energies, Huang–Rhys factors, light, barriers and cross-sections. Cross-sections follow Alkauskas, Yan and Van de Walle (Phys. Rev. B 90, 075202), on each method's anharmonic curves. All take HSE06's electron–phonon coupling with the bands within 26 meV of the edge, uncorrected for the cell's charge, and a point charge's Sommerfeld factor at HSE06's harmonic mean mass. That analysis is by our own code. There is no spin–orbit coupling, dispersion term, vibrational entropy or narrowing of the gap by vibrations.", "lab_check": {"result": "This kind missed most of the marks that were set before it was compared with measurements. Only its levels passed. The figures are HSE06's, mostly for Si, Ge and GaN, and no gate oxide or silicon nitride was checked.", "levels": "Passed in HSE06 and DD-r²SCAN, and missed in the other two. 55 of 57 were found, and missed by 0.13 eV on average (10% of the gap), and by up to 0.67. DD-r²SCAN's missed by 0.13, HISS's by 0.18 and r²SCAN's by 0.28. Differences within a host missed by 0.14 eV, which is 90% of their mean size, though those over 0.2 eV had the right sign in 93% of pairs. The only three in oxides (Ga₂O₃ and ZnO) were all about 0.4 eV too shallow (34 to 71% of their depth). HSE06's gaps of GaN and AlN are 8% too narrow, and the other hybrids' 5 to 16% too wide. Oxides' gaps may be further off.", "relaxation_energies": "Missed. 20 were too large by 0.17 eV on average (53% of the measured mean), as an offset and not a factor, and the other hybrids' were larger still. In GaN about 0.07 eV of that comes from how the measured ones are defined. Changes within a host were good to 28%, and those over 0.1 eV had the right sign in 96% of pairs. Ten phonon energies were 37% too low, largely as they leave out the ions beyond the cell.", "light": "Missed. All 16 energies were too low, by 0.45 eV on average (17%; DD-r²SCAN's missed by 12% and HISS's by 11%) and by up to 1.3 in ZnO, though changes over 0.2 eV within a host all had the right sign. Ten widths in GaN were within 11% on average, but their order was unreliable.", "cross_sections": "Missed badly. 30 of 44 got a value. The 16 that release under three times their relaxation energy were off by a median factor of 10, and by up to 10⁵. The other 14 were off by a median factor of about 6,000, and by up to 10¹⁰ or more, nearly all too low, as were all 7 at attractive centres.", "barriers": "Missed. The cross-sections' own had a value for only 11, which missed by 0.02 eV on average, or as much as their size. Of the 16 classical barriers on the curves, 8 were under 0.1 eV, and the rest were 0.12 to 2.3 eV. So a high barrier or a small cross-section here doesn't show that the real capture is slow."}, "known_error": "A random sample, of 69 levels of 25 defects, was repeated in HSE06 in a cell about twice as large, at one k-point. In gaps over 2 eV the levels moved by 0.3% of the gap on average, the relaxation energies by 1.5% of their mean and the barriers by 5% of theirs. In narrower gaps those were 1.3%, 7% and 27%, the last mostly in a few cases. Cross-sections typically moved under twofold, but at worst by over 10⁵ (in Ge). By the later, fuller set of those repeats, about one in nine distances between the minima, and one in seven Huang–Rhys factors, moved by 10% or more. Searching 26 crossings in all coordinates changed their barriers by about 20% of their mean, and lowered 5 by over 0.1 eV. In a small cell, VASP's HSE06 repeated 172 sums of the two relaxation energies to 0.3% of their mean in the wider gaps, and to 0.5% in the narrower. In one more it ended in another electronic state, and was 55% higher. A barrier that rests on an extended curve is rough. Searching 61 defects again, with three times the random moves, found a lower state at 7 of their 183 stable charges (4%).", "definitions": "Q is the mass-weighted distance along the straight line from the higher charge's minimum (x = 0) to the lower's (x = 1). A charge's relaxation energy is its energy at the other's structure above its own minimum. Its phonon energy is from the cell's curvature along Q about that minimum, and its Huang–Rhys factor counts the phonons in its relaxation. A barrier on the curves is the least classical energy at which the two states meet, with the carrier at its band's edge. Tunnelling or a crossing off the line can make a real activation energy far lower, and a repulsive centre's field adds to it. Marcus's is (released − λ)²/4λ, for the mean relaxation energy λ, where the two are within twofold. A capture is inverted if it releases more than the final charge's relaxation energy. Light's energies are vertical ones, between the level and that band's edge. They're given where they lie in the gap and both charges keep the carrier on the defect, and don't show that it glows. A width is at half height, for a Gaussian. It takes one vibration along the line for all those in the cell, and so is narrower than they would give wherever soft and stiff ones both take part. A cross-section is for direct capture by many phonons alone, into one final structure, and is the coefficient over √(3kT/m), with the density-of-states mass. It leaves out capture through excited or hydrogen-like states, other vibrations, Auger capture and light, so a real one can be far larger. The carrier is taken to be in its band, though many oxides trap holes by themselves. A host's atom between the sites, with an empty site beside it, has sometimes just swung aside by about 1 Å, with its bonds whole. A small v is a vacancy.", "notes_with_values_in_HSE06_unless_they_name_another_method": ["In this host HSE06 traps a hole with no defect, about 0.11 eV from its band's edge. So a defect binds one only by as much as its level is deeper than that.", "Some of these results are doubtful; see the notes after them."], "band_gap_eV": {"HSE06": 5.72, "DD-r²SCAN": 6.58, "HISS": 6.58, "r²SCAN": 4.59}, "level_above_valence_band_eV": {"HSE06": 0.76, "DD-r²SCAN": 1.25, "HISS": 1.3, "r²SCAN": 0.24}, "distance_between_the_minima_u½Å": {"HSE06": 3.31, "DD-r²SCAN": 3.48, "HISS": 3.6, "r²SCAN": 0.67}, "longest_move_of_an_atom_Å": {"HSE06": 0.16, "DD-r²SCAN": 0.17, "HISS": 0.18, "r²SCAN": 0.02}, "part_of_each_relaxation_energy_from_ions_beyond_the_cell_eV": 0.28, "states": [{"charge": -1, "net_spin_μB": 1, "structure_in_HSE06": "One Y lies on a 7-fold site of Hf, with 7 O at 2.16 to 2.40 Å. One Y lies on a 7-fold site of Hf, with 7 O at 2.16 to 2.35 Å. Those two atoms are 3.46 Å apart.", "relaxation_is_a_rough_one_from_an_extended_curve_in": "HSE06, DD-r²SCAN and HISS", "relaxation_energy_eV": {"HSE06": 1.06, "DD-r²SCAN": 1.13, "HISS": 1.37, "r²SCAN": 0.32}, "phonon_energy_meV": {"HSE06": 25, "DD-r²SCAN": 26, "HISS": 27, "r²SCAN": 25}, "Huang_Rhys_factor": {"HSE06": 34.0, "DD-r²SCAN": 36.0, "HISS": 44.0, "r²SCAN": 4.7}}, {"charge": -2, "net_spin_μB": 0, "structure_in_HSE06": "One Y lies on a 7-fold site of Hf, with 7 O at 2.15 to 2.34 Å. One Y lies on a 7-fold site of Hf, with 7 O at 2.17 to 2.35 Å. Those two atoms are 3.44 Å apart.", "relaxation_energy_eV": {"HSE06": 1.3, "DD-r²SCAN": 1.39, "HISS": 1.48, "r²SCAN": 0.33}, "phonon_energy_meV": {"HSE06": 29, "DD-r²SCAN": 29, "HISS": 29, "r²SCAN": 29}, "Huang_Rhys_factor": {"HSE06": 39.0, "DD-r²SCAN": 42.0, "HISS": 45.0, "r²SCAN": 5.0}}], "electron_capture": {"reaction": "Y_Hf–Y_Hf(-1) + e⁻ → Y_Hf–Y_Hf(-2)", "centre": "repulsive", "energy_released_eV": {"HSE06": 4.96, "DD-r²SCAN": 5.33, "HISS": 5.27, "r²SCAN": 4.34}, "barrier_rests_on_an_extended_curve_in": "r²SCAN", "barrier_on_the_curves_eV": {"HSE06": "over 2.5", "DD-r²SCAN": "over 2.5", "HISS": "over 2.5", "r²SCAN": "over 2.5"}, "Marcus's_barrier_eV": {"HSE06": "over 2.5", "DD-r²SCAN": "over 2.5", "HISS": "over 2.5", "r²SCAN": "over 2.5"}, "emitted_light_eV": {"HSE06": 3.65, "DD-r²SCAN": 3.93, "HISS": 3.79, "r²SCAN": 4.01}, "its_width_at_0_K_eV": {"HSE06": 0.54, "DD-r²SCAN": 0.55, "HISS": 0.56, "r²SCAN": 0.37}, "doubts_on_the_cross_section": "In HSE06 the capture releases over three times its relaxation energy, where one vibration gives far too little, and other routes usually take over.", "direct_multiphonon_cross_section_at_300_K_cm²": {"HSE06": "under 1e-24", "DD-r²SCAN": "under 1e-24", "HISS": "under 1e-24", "r²SCAN": "under 1e-24"}, "in_HSE06": {"coupling_eV_per_u½Å": 0.011, "coupling_taken_at": "Y_Hf–Y_Hf(-1)", "Sommerfeld_factor_at_300_K": 0.009}}, "hole_capture": {"reaction": "Y_Hf–Y_Hf(-2) + h⁺ → Y_Hf–Y_Hf(-1)", "centre": "attractive", "energy_released_eV": {"HSE06": 0.76, "DD-r²SCAN": 1.25, "HISS": 1.3, "r²SCAN": 0.24}, "barrier_rests_on_an_extended_curve_in": "HSE06, DD-r²SCAN and HISS", "barrier_on_the_curves_eV": {"HSE06": 0.02, "DD-r²SCAN": 0.0, "HISS": 0.0, "r²SCAN": 0.0}, "Marcus's_barrier_eV": {"HSE06": 0.04, "DD-r²SCAN": 0.0, "HISS": 0.0, "r²SCAN": 0.01}, "absorbed_light_that_frees_the_carrier_eV": {"HSE06": 2.07, "DD-r²SCAN": 2.65, "HISS": 2.78, "r²SCAN": 0.57}, "doubts_on_the_cross_section": "A value over 1.4e-14 cm² passes what s-wave scattering allows at 300 K, so it only shows that the capture is very fast.", "direct_multiphonon_cross_section_at_300_K_cm²": {"HSE06": 1.7e-12, "DD-r²SCAN": 4.4e-12, "HISS": 4.3e-12, "r²SCAN": 3.1e-13}, "its_range_among_the_hybrids_in_decades": 0.4, "in_HSE06": {"coupling_eV_per_u½Å": 0.058, "coupling_taken_at": "Y_Hf–Y_Hf(-1)", "Sommerfeld_factor_at_300_K": 30.0, "coefficient_at_300_K_cm³_per_s": 1.2e-05, "cross_section_cm²": {"150 K": 3.3e-12, "450 K": 1.2e-12}, "its_activation_energy_near_300_K_eV": -0.02}}, "agreement_between_methods": {"the_level_lies": {"in the gap's lower half": "HSE06, DD-r²SCAN, HISS and r²SCAN"}, "the_lower_barrier_on_the_curves_is": {"the hole's": "HSE06, DD-r²SCAN, HISS and r²SCAN"}, "the_electron's_capture_is": {"inverted": "HSE06, DD-r²SCAN, HISS and r²SCAN"}, "the_hole's_capture_is": {"not inverted": "HSE06, HISS and r²SCAN", "inverted": "DD-r²SCAN"}, "range_of_λ_among_the_hybrids_as_percent_of_its_mean": 19}, "atoms_in_HSE06": {"orbital_that_takes_the_carrier": "By Löwdin's projections at x = 0.5 and one k-point, which can make like atoms differ, it has 57% on O12 (mostly p), 9% on O15 (mostly p) and 7% on O13 (mostly p), and 6% on the half of the atoms that is furthest from the defect.", "bonds_and_near_distances_that_change_most_Å_from_-1_to_-2": ["Hf2–O12 2.159 → 2.022", "Hf1–O12 2.136 → 2.006", "O14–Hf2 2.134 → 2.262", "O12–Y1 2.400 → 2.283", "Hf1–O16 2.111 → 2.218", "Hf1–O17 2.147 → 2.232"], "columns": "atom | place at x = 0, in Å from the defect's middle | move to x = 1, in Å | moments at x = 0 and 1, in μB | Bader charges likewise", "nearest_atoms": ["Y1 | 1.11 -1.31 0.18 | -0.02 0.03 0.05 | 0.01 0.00 | 2.26 2.25", "Y2 | -1.11 1.31 -0.18 | 0.00 0.01 -0.01 | 0.00 0.00 | 2.26 2.25", "O1 | 2.95 -2.37 0.60 | -0.01 0.02 -0.04 | 0.01 0.00 | -1.37 -1.37", "O2 | 2.28 0.38 -0.49 | 0.00 0.00 -0.02 | 0.01 0.00 | -1.36 -1.37", "O3 | -2.97 0.25 -0.51 | -0.01 0.00 0.00 | 0.00 0.00 | -1.37 -1.37", "O4 | -2.34 2.96 0.55 | 0.01 -0.01 0.01 | 0.00 0.00 | -1.36 -1.37", "O5 | 0.37 -2.82 -1.26 | 0.00 0.01 0.01 | 0.00 0.00 | -1.41 -1.41", "O6 | -0.40 -0.16 1.41 | -0.09 0.01 -0.04 | 0.03 0.00 | -1.41 -1.43", "O7 | -1.92 2.05 -2.17 | 0.00 -0.01 -0.01 | 0.00 0.00 | -1.36 -1.36", "O8 | 0.51 2.54 -1.24 | 0.00 0.00 -0.01 | 0.00 0.00 | -1.42 -1.42", "O9 | -0.02 -0.23 -1.50 | 0.00 0.01 -0.01 | 0.00 0.00 | -1.41 -1.42", "O10 | -0.06 -2.86 1.46 | -0.02 -0.01 0.01 | 0.00 0.00 | -1.41 -1.41", "O11 | 0.04 2.47 1.51 | 0.03 -0.02 -0.01 | 0.00 0.00 | -1.41 -1.42", "O12 | 1.99 -0.47 2.25 | -0.08 -0.07 -0.02 | 0.75 0.00 | -0.87 -1.36", "Hf1 | 3.70 -1.74 2.43 | -0.14 0.07 -0.01 | 0.00 0.00 | 2.74 2.75", "Hf2 | 0.56 1.00 2.91 | 0.09 -0.09 -0.05 | 0.00 0.00 | 2.76 2.75", "O13 | 2.34 -3.08 3.14 | 0.02 -0.09 -0.01 | 0.05 0.00 | -1.35 -1.37", "O14 | -0.45 2.48 4.08 | 0.01 0.00 -0.01 | 0.00 0.00 | -1.41 -1.41", "O15 | 2.39 1.93 3.08 | -0.01 0.10 0.07 | 0.08 0.00 | -1.33 -1.37", "O16 | 5.23 -2.81 1.45 | -0.03 0.02 -0.01 | 0.00 0.00 | -1.40 -1.41", "O17 | 4.71 -2.73 4.04 | -0.03 0.03 0.00 | 0.00 0.00 | -1.41 -1.41"]}, "curves_in_HSE06": {"columns": "x | Q in u½Å | the cell's energy in eV above its own minimum, of Y_Hf–Y_Hf(-1) | of Y_Hf–Y_Hf(-2). Brackets mark a point that the curve leaves out, as one charge's electrons are changing their state there or before it, and a dash one that wasn't obtained.", "points": ["-1.67 | -5.51 | 2.606 | 6.824", "-1.23 | -4.08 | 1.406 | 4.844", "-0.82 | -2.71 | 0.608 | 3.253", "-0.42 | -1.38 | 0.156 | 2.010", "0.00 | 0.00 | 0.000 | 1.017", "0.25 | 0.83 | 0.051 | 0.579", "0.50 | 1.65 | 0.188 | 0.261", "0.75 | 2.48 | (0.355) | 0.066", "1.00 | 3.31 | (0.434) | 0.000", "1.36 | 4.51 | (0.597) | 0.147", "1.73 | 5.73 | (1.043) | 0.610", "2.10 | 6.95 | (1.820) | 1.411", "2.48 | 8.19 | (2.993) | 2.613"]}, "host_crystal": {"primitive_cell_Å": ["5.1136 0.0000 -0.0068", "0.0000 5.1816 0.0000", "-0.8647 0.0000 5.2237"], "supercell_matrix": [[-1, 2, -1], [1, 2, 1], [2, -1, -1]], "nearest_image_Å": 12.4, "means_over_directions_in_r²SCAN": {"optical_permittivity": 4.55, "static_permittivity": 17.6, "mean_longitudinal_optical_phonon_meV": 83}, "masses_of_one_band_and_valley_in_HSE06": {"electron": {"density_of_states": 1.6, "harmonic_mean": 1.3}, "hole": {"density_of_states": 3.1, "harmonic_mean": 2.7}}}, "notes_on_the_results": {"notes_with_values_in_HSE06_unless_they_name_another_method": ["This Y_Hf–Y_Hf(-1) lies 0.05 eV above the lowest that was found at that charge. The level between the two charges' lowest states is at 0.82 eV from the valence band's edge.", "Y_Hf–Y_Hf(-1) is never the lowest charge (a negative U), by at least 0.38 eV: 0 and -2 are equal at 1.20 eV from the valence band's edge.", "The search for starts, in HSE06 or r²SCAN, met a state a little under its own lowest Y_Hf–Y_Hf(-1), at this charge or another, in which the host had rearranged further or another defect had formed. That state wasn't taken as a start.", "In the search for starts this pair at -2 lay above its separated parts at every Fermi level, so there it isn't bound, and would last only while they can't move.", "When the lowest Y_Hf–Y_Hf(-1) was given an electron, it relaxed to a state 0.09 eV above the lowest Y_Hf–Y_Hf(-2).", "In r²SCAN the carrier's orbital reaches across much of the cell, so its values may depend on the cell's size."]}, "run_times": ["HSE06 relaxation and search for lower electronic states in our DFT code, 4 runs (144 atoms): 32 to 65 s each on one H100.", "HSE06 in our DFT code: both charges' relaxations, the points of both curves, and the searches for lower electronic states (144 atoms): 308 s on one H100.", "HSE06 relaxation of the perfect supercell, and band edges in the primitive cell, in our DFT code (144 atoms): 19 s on one H200.", "HSE06 electron–phonon couplings with the band edges in our DFT code (144 atoms): 143 s on one H100.", "DD-r²SCAN in our DFT code: both charges' relaxations, the points of both curves, and the searches for lower electronic states (144 atoms): 361 s on one H100.", "DD-r²SCAN relaxation of the perfect supercell, and band edges in the primitive cell, in our DFT code (144 atoms): 17 s on one H200.", "HISS in our DFT code: both charges' relaxations, the points of both curves, and the searches for lower electronic states (144 atoms): 321 s on one H100.", "HISS relaxation of the perfect supercell, and band edges in the primitive cell, in our DFT code (144 atoms): 49 s on one H200.", "r²SCAN in our DFT code: both charges' relaxations, the points of both curves, and the searches for lower electronic states (144 atoms): 1,112 s on 32 vCPUs (AMD EPYC 9755).", "r²SCAN relaxation of the perfect supercell, and band edges in the primitive cell, in our DFT code (144 atoms): 20 s on 32 vCPUs (AMD EPYC)."]}